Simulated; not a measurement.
{"formula": "Sr5Sn3", "space_group": "I4/mcm", "property": "Bader charges", "method": {"name": "r²SCAN, with Bader's analysis of the density", "program": "our DFT code", "known_error": "In our tests on over 100 crystals, our DFT code's and VASP's mean charges of an element differed by 0.01 e in the median, and by about 0.3 e at most, in perchlorates, where our DFT code's match a calculation with all the electrons."}, "notes": ["Sites are numbered by element in the order of the structure's list, and are given only where an element's atoms differ by 0.05 e or more.", "A Bader charge is not an oxidation state: in a salt it's usually smaller, and in an alloy it also counts how the atoms share the space.", "Our own script averages the atoms' charges, and gives any maximum of the density on a bond between two like atoms of a non-metal or metalloid to those atoms.", "Electrons between the atoms, as in an electride, count as an atom's unless the density has a maximum there.", "The values leave out spin–orbit coupling."], "caution": "The crystal's structure or ground state is in some doubt; see the notes after the results.", "values": {"mean_charges_e": {"Sr": 1.29, "Sn": -2.16}, "charges_of_unlike_sites_e": {"Sn1": -2.59, "Sn2": -1.94}, "mean_basin_volumes_Å3": {"Sr": 24.7, "Sn": 60.4}}, "structure": {"cell": {"a": 8.608, "c": 16.438}, "sites": [["Sr", "4c", 0, 0, 0], ["Sr", "16l", 0.1787, 0.6787, 0.1401], ["Sn", "4a", 0, 0, 0.25], ["Sn", "8h", 0.3803, 0.8803, 0]], "relaxed_in": "r²SCAN", "starting_structure": "a measured one from the Crystallography Open Database"}, "ground_state": {"method": "r²SCAN", "program": "our DFT code", "energy_above_hull_meV_per_atom": 4, "magnetic_order": "none"}, "notes_on_the_results": {"notes": ["The remaining notes are on the crystal's structure and ground state.", "The ground state's bands, in r²SCAN, touch or overlap only slightly, and that functional can close a real gap.", "Spin–orbit coupling takes the ground state's density of states at the Fermi level from 0.17 to 0.12 per eV per atom."]}, "run_times": {"this_property": ["Our DFT code, r²SCAN single point with Bader charges (16 atoms, 147 k-points): 34 s on 4 vCPUs (AMD EPYC)."]}}